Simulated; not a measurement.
{"property": "formation energy and charge levels of a defect in a 2D semiconductor or insulator", "host": "monolayer PtSe₂ (1T)", "formula": "PtSe2", "defect": "As on a site of Pt", "symbol": "As_Pt", "series": ["Atoms on a site of Pt, in monolayer PtSe₂, with what is put in changing", "Monolayers with As on the site of a cation, with the host changing"], "method": "Plane-wave PAW DFT in our DFT code, on a free-standing monolayer that repeats only in its plane, with no symmetry and no vibrations. r²SCAN+rVV10 made 51 rough relaxations in a cell of 36 sites at one k-point, from different sites, remade bonds, random moves and net spins, and from the lowest neutral shapes among 120 relaxations in a learned potential. The search had no starts from the learned potential PET-MAD. In 3,051 other cases its starts gave a neutral form over 0.1 eV (4% of a typical gap) below the other first starts' in 1.0%, and such a form of another defect in 2.4%. That test covered only neutral states. r²SCAN+rVV10 relaxed the lowest few at each charge in the main cell of 75 sites at Γ, and HSE06, which has no dispersion here, relaxed the lowest few of those, and each charge's shape at the next. r²SCAN+rVV10 also tried HSE06's lowest. rev-vdW-DF2 relaxed only r²SCAN+rVV10's lowest, or failing that HSE06's. Each of these three functionals has its own lattice, which is held. Forces were brought under 0.025 eV/Å. The charges from −2 to +2 were tried. The screened hybrid is a single point on HSE06's structure. It is r²SCAN with a share of exact exchange that follows the sheet's calculated screening, from 6% at short range to 100% at long range. Spin–orbit coupling is only in the values that name it, which are single points with any moment along the normal. Each listed charge's lowest state in the main cell was tested by our DFT code's search for lower electronic states. A charged cell is corrected to a lone defect by our own form of the dielectric-slab correction (after Komsa and others, Phys. Rev. X 4, 031044), with r²SCAN+rVV10's static polarisabilities and the far atoms' potentials.", "lab_check_and_known_error": "This kind missed its lab check for levels, sites and ionisation energies, and passed it for the type of doping. The levels were measured by tunnelling in Mo and W dichalcogenides on substrates, while these sheets are free, and are themselves uncertain by 0.1 to 0.35 eV. With spin–orbit shifts added, HSE06's one-electron levels missed 21 measured depths by 0.30 eV on average (14% of the gap, against a mark of 10%), mostly by being shallower, and ordered 87% of clearly different pairs rightly. Its charge transition levels missed 12 by 0.29 eV (15%), the screened hybrid's by 0.27 (14%), and both ordered only 55% rightly. HSE06 had the measured type of doping in 24 of 26 cases, and the site, shape or spin in 10 of 14, some of them measured on thicker crystals, and two hosts' ionisation energies missed by 3% on average. Before doubtful measurements were set aside those were 25 of 29, 10 of 15 and, for three hosts, 6%. No formation energy was checked against a measurement. In r²SCAN+rVV10, and mostly in Mo and W dichalcogenides, a cell about twice as large moved formation energies and levels by 0.02 eV on average (under 1% of the mean energy or gap), though a shallow carrier's can move by 0.2. In that functional VASP repeated 49 formation energies to 0.02 eV on average (0.7% of their mean size), and 99 levels to under 0.01 eV (0.3% of the gap). In 59 cases from across this kind, a search with three times the starts found an HSE06 state that was over 0.1 eV lower (4% of a typical gap) at 10 of 195 charges, by up to 0.85 eV, though at none in a Mo or W dichalcogenide.", "definitions": "A defect counts as named while its guests stay near their sites and no other atom leaves its own by most of a bond. Other defects of the same atoms, such as swaps, weren't searched in full. Charge transition levels are thermodynamic, between the lowest shapes and spins found at each charge, and include the weakly screened energy of charging a sheet in vacuum. Of the band gaps, only the screened hybrid's and G₀W₀'s have that energy too, so a level just beyond another method's edge (a negative depth) can be inside a free sheet's gap. The screened hybrid's depths can be a few tenths of an eV too large, as its gap is mostly wider than G₀W₀'s and lacks spin–orbit coupling. A substrate or a dielectric would narrow the gap, and make donors and acceptors shallower. A carrier spreads over the cell if its mean weight on the outer half of the atoms is over 60% of that on all. A charge that is only such a carrier isn't counted, and a method that doesn't hold a charge has no value for its levels. A defect that is positive at mid-gap acts as a donor, and one that is negative as an acceptor, while a neutral one may still be a deep trap. There two charges are given where a level lies within 0.1 eV, and a neutral defect's spread carrier counts as given up. The screening length is 2π times the in-plane polarisability. One-electron levels are Kohn–Sham eigenvalues above that method's valence band, aligned by the far atoms with no charge correction. They're among the ten bands on either side of the last filled one, less those that spread over the cell. Without spin or spin–orbit coupling each holds two electrons. HSE06's solid reservoirs have r²SCAN+rVV10's cells, which are scaled to its own minimum unless they hold layers, chains or molecules. In a limit that is rich in one of the host's elements, the monolayer sets the other's, and no further compound is considered. A method in which the monolayer is unstable against its elements has no such limits. Heights count from the bent sheet, and nearest atoms are in Å from the defect's middle, with z along the normal. Moments are Hirshfeld's. A small v is a vacancy.", "notes": ["HSE06 suits metals poorly, so its formation energies that rest on metallic Pt are less sure, though the levels don't rest on that. In HSE06, r²SCAN+rVV10 and rev-vdW-DF2 that metal has a cohesion of about 4.9, 6.1 and 5.9 eV an atom.", "At the charge +2, r²SCAN+rVV10 didn't hold a further hole at the defect.", "At the charge -2, r²SCAN+rVV10 didn't hold a further electron at the defect."], "host_values": {"lattice_constants_Å": {"HSE06": [3.692], "r²SCAN+rVV10": [3.684], "rev-vdW-DF2": [3.719]}, "bonds_in_HSE06_Å": {"Pt–Se": [2.5]}, "band_gap_eV": {"HSE06": 1.98, "screened hybrid": 2.47, "r²SCAN+rVV10": 1.57, "rev-vdW-DF2": 1.3, "r²SCAN+rVV10 with spin–orbit coupling": 1.4, "G₀W₀ from r²SCAN, on HSE06's structure": 2.35}, "valence_band_from_the_vacuum_eV": {"HSE06": -6.13, "screened hybrid": -6.44, "r²SCAN+rVV10": -5.95, "rev-vdW-DF2": -5.86, "r²SCAN+rVV10 with spin–orbit coupling": -5.75}, "static_screening_length_in_r²SCAN+rVV10_Å": 45.9, "formation_energy_eV_per_formula_unit": {"HSE06": -1.55, "r²SCAN+rVV10": -1.06, "rev-vdW-DF2": -0.88}}, "formation_energy_when_neutral_eV": {"caution": "Some of these results are doubtful; see the notes after them.", "from solid As (R-3m) and fcc Pt": {"HSE06": 1.52, "r²SCAN+rVV10": 1.08, "rev-vdW-DF2": 0.93}, "on the two limits": "They are lower bounds, since a guest's own compounds with the host's elements may form first, which can raise them by several eV.", "Pt-rich, with As from solid As (R-3m)": {"HSE06": 1.52, "r²SCAN+rVV10": 1.08, "rev-vdW-DF2": 0.93}, "Se-rich, with As from solid As (R-3m)": {"HSE06": -0.03, "r²SCAN+rVV10": 0.02, "rev-vdW-DF2": 0.05}, "notes_on_the_results": {"caution": ["The defect overlaps its images, so this value depends on the cell's size. In r²SCAN+rVV10 it moves by +0.17 eV from Γ to the zone's boundary."]}}, "charge_with_the_Fermi_level_at_mid_gap": {"HSE06": "0", "screened hybrid": "0", "r²SCAN+rVV10": "0", "rev-vdW-DF2": "0"}, "charges_stable_within_the_gap": {"HSE06": [1, 0, -1], "screened hybrid": [1, 0, -1]}, "charge_transition_levels": [{"transition": "(+1/0)", "from_the_vacuum_eV": {"HSE06": -5.41, "screened hybrid": -5.45, "r²SCAN+rVV10": -5.44, "rev-vdW-DF2": -5.53, "r²SCAN+rVV10 with spin–orbit coupling": -5.43}, "above_the_valence_band_eV": {"HSE06": 0.73, "screened hybrid": 1.0, "r²SCAN+rVV10": 0.51, "rev-vdW-DF2": 0.33, "r²SCAN+rVV10 with spin–orbit coupling": 0.32}, "below_the_conduction_band_eV": {"HSE06": 1.25, "screened hybrid": 1.48, "r²SCAN+rVV10": 1.06, "rev-vdW-DF2": 0.97, "r²SCAN+rVV10 with spin–orbit coupling": 1.07}}, {"transition": "(0/-1)", "from_the_vacuum_eV": {"HSE06": -4.44, "screened hybrid": -4.44, "r²SCAN+rVV10": -4.45, "rev-vdW-DF2": -4.58, "r²SCAN+rVV10 with spin–orbit coupling": -4.44}, "above_the_valence_band_eV": {"HSE06": 1.7, "screened hybrid": 2.0, "r²SCAN+rVV10": 1.5, "rev-vdW-DF2": 1.28, "r²SCAN+rVV10 with spin–orbit coupling": 1.31}, "below_the_conduction_band_eV": {"HSE06": 0.28, "screened hybrid": 0.47, "r²SCAN+rVV10": 0.07, "rev-vdW-DF2": 0.03, "r²SCAN+rVV10 with spin–orbit coupling": 0.08}}], "agreement_of_the_methods": "HSE06, r²SCAN+rVV10 and rev-vdW-DF2 agree on the sign of the formation energy from the elements, and span 0.59 eV, or 39% of the largest. HSE06, screened hybrid, r²SCAN+rVV10 and rev-vdW-DF2 agree on its charge at mid-gap. From the vacuum, the 4 functionals' (+1/0) levels span 0.12 eV, or 6% of HSE06's gap. From the vacuum, the 4 functionals' (0/-1) levels span 0.14 eV, or 7% of HSE06's gap.", "states": [{"charge": 1, "method": "HSE06", "net_spin_μB": 0, "structure": "One As lies on a site of Pt, with 6 Se at 2.54 Å.", "Bader_charges_e": ["As +0.72"], "one_electron_levels_in_the_gap_eV": {"HSE06": ["1.29: empty, 72% on Se, 15% on Pt, 13% on As"], "r²SCAN+rVV10 with spin–orbit coupling": ["0.68 (×2): empty"]}, "charge_correction_eV": 0.74, "nearest_atoms": ["As 0.00 0.00 0.00", "Se 0.00 -2.15 -1.35", "Se 1.86 1.08 -1.35", "Se 1.86 -1.08 1.35", "Se -1.86 1.08 -1.35", "Se -1.87 -1.08 1.35", "Se 0.00 2.16 1.35", "Pt 1.83 -3.17 0.00", "Pt 3.66 0.00 0.00", "Pt -1.83 -3.17 0.00", "Pt -1.83 3.17 0.00", "Pt 1.83 3.17 0.00", "Pt -3.66 0.00 0.00"]}, {"charge": 0, "method": "HSE06", "net_spin_μB": 1, "structure": "One As lies on a site of Pt, with 6 Se at 2.61 Å.", "largest_moments_μB": ["Se 0.13", "Se 0.13", "Se 0.13", "Se 0.13", "Se 0.13", "Se 0.13", "As 0.08"], "Bader_charges_e": ["As +0.71"], "one_electron_levels_in_the_gap_eV": {"HSE06": ["0.86: up, filled, 73% on Se, 15% on Pt, 12% on As", "1.55: down, empty, 73% on Se, 16% on Pt, 12% on As"], "r²SCAN+rVV10 with spin–orbit coupling": ["0.68: filled", "0.98: empty"]}, "nearest_atoms": ["As 0.00 0.00 0.00", "Se 0.00 -2.21 -1.38", "Se 1.91 1.10 -1.38", "Se -1.92 1.11 -1.38", "Se 1.92 -1.11 1.38", "Se -1.92 -1.11 1.38", "Se 0.00 2.22 1.38", "Pt 1.84 3.19 0.00", "Pt -1.84 3.19 0.00", "Pt 1.84 -3.19 0.00", "Pt 3.68 0.00 0.00", "Pt -1.84 -3.19 0.00", "Pt -3.68 0.00 0.00"]}, {"charge": -1, "method": "HSE06", "net_spin_μB": 0, "structure": "One As lies on a site of Pt, with 6 Se at 2.66 (×3) and 2.68 (×3) Å.", "Bader_charges_e": ["As +0.73"], "one_electron_levels_in_the_gap_eV": {"HSE06": ["1.15: filled, 74% on Se, 15% on Pt, 11% on As"], "r²SCAN+rVV10 with spin–orbit coupling": ["0.96 (×2): filled"]}, "charge_correction_eV": 0.77, "nearest_atoms": ["As 0.00 0.00 0.02", "Se 0.00 -2.25 -1.39", "Se 1.95 1.12 -1.39", "Se -1.95 1.13 -1.40", "Se 1.98 -1.14 1.42", "Se -1.98 -1.15 1.43", "Se 0.00 2.29 1.43", "Pt -1.85 3.20 0.01", "Pt 1.85 -3.20 0.01", "Pt -3.69 0.00 0.01", "Pt 3.70 0.00 0.01", "Pt 1.85 3.20 0.01", "Pt -1.85 -3.20 0.00"]}], "run_times": ["r²SCAN+rVV10 single point in our DFT code (36 atoms): 16 s on 4 vCPUs (AMD EPYC).", "r²SCAN+rVV10 rough relaxations of the search, up to eight in turn, in our DFT code, 13 runs (36 atoms): 37 to 1,232 s each on 4 vCPUs (AMD EPYC 9755).", "relaxations with a learned potential, and not DFT (36 atoms): 2 s on one shared H100.", "r²SCAN+rVV10 single point in our DFT code, 5 runs (75 atoms): 33 to 158 s each on 16 vCPUs (AMD EPYC, AMD EPYC 9755).", "r²SCAN+rVV10 relaxation in our DFT code, 5 runs (75 atoms): 115 to 305 s each on 16 vCPUs (AMD EPYC 9755).", "HSE06 single point in our DFT code (75 atoms): 15 s on one H200.", "HSE06 relaxation in our DFT code, 3 runs (75 atoms): 11 to 16 s each on one H100.", "HSE06 search for a lower electronic state in our DFT code, 3 runs (75 atoms): 30 to 35 s each on one H100.", "r²SCAN+rVV10 search for a lower electronic state in our DFT code, 3 runs (75 atoms): 332 to 384 s each on 16 vCPUs (AMD EPYC 9755, Intel Xeon Platinum 8488C).", "screened hybrid single point in our DFT code (75 atoms): 23 s on one H200.", "screened hybrid single point with a search for a lower electronic state in our DFT code, 3 runs (75 atoms): 40 to 90 s each on one H100.", "rev-vdW-DF2 single point in our DFT code (75 atoms): 21 s on 16 vCPUs (AMD EPYC).", "rev-vdW-DF2 relaxation with a search for a lower electronic state in our DFT code, 3 runs (75 atoms): 84 to 221 s each on 16 vCPUs (AMD EPYC 9755).", "r²SCAN+rVV10 spin–orbit single point in our DFT code (75 atoms): 12 s on one H100.", "r²SCAN+rVV10 spin–orbit single point with a search for a lower electronic state in our DFT code, 3 runs (75 atoms): 19 to 30 s each on one H100."]}